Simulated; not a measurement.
{"property": "capture of carriers at a defect's level", "host": "wurtzite GaN", "formula": "GaN", "space_group": "P6_3mc", "defect": "As on a site of N next to O on a site of N", "symbol": "As_N–O_N", "level": "(+2/+1)", "series": ["Capture at the levels of As_N–O_N in wurtzite GaN", "Capture at the (+2/+1) level of As_N in wurtzite GaN, alone and with a neighbouring defect", "Capture at the (+2/+1) level of O_N in wurtzite GaN, alone and with a neighbouring defect"], "method": "Every value is calculated by DFT, and not measured, in our plane-wave PAW DFT code. Each is under its method's name: the screened hybrid HSE06; DD-r²SCAN, which is r²SCAN with a share of 1/ε∞ = 0.184 of unscreened exact exchange; the middle-range hybrid HISS; or plain r²SCAN, whose gap is too narrow. The cell has 156 sites, on r²SCAN's lattice, with one mean-value k-point and smooth cutoffs centred on 510 eV (HSE06 and HISS) and 540 eV (DD-r²SCAN and r²SCAN). Each charge's start came from a search of many sites, shapes and spins in r²SCAN and HSE06, on an earlier build. HSE06 relaxed those starts. To find two states that a downhill path joins, one charge's structure is then given the other charge and relaxed. Each method relaxed both states at those spins, and followed each along the line through the minima, with closed shells kept unpolarised. Lower electronic states were searched for at both minima's structures, and not at the other points. The points take a looser SCF tolerance than the default, which moved a test's energy by under 0.2 meV. Where the carrier leaves its orbital on the defect, the difference of the two curves is extended as a straight line. Levels have Kumagai and Oba's correction (Phys. Rev. B 89, 195205), and count from that method's own band edges. The ions beyond the cell are added, as a second vibration that a point charge displaces, to the relaxation energies, Huang–Rhys factors, light, barriers and cross-sections. Cross-sections follow Alkauskas, Yan and Van de Walle (Phys. Rev. B 90, 075202), on each method's anharmonic curves. All take HSE06's electron–phonon coupling with the bands within 26 meV of the edge, uncorrected for the cell's charge, and a point charge's Sommerfeld factor at HSE06's harmonic mean mass. That analysis is by our own code. There is no spin–orbit coupling, dispersion term, vibrational entropy or narrowing of the gap by vibrations.", "lab_check": {"result": "This kind missed most of the marks that were set before it was compared with measurements. Only its levels passed. The figures are HSE06's, mostly for Si, Ge and GaN, and no gate oxide or silicon nitride was checked.", "levels": "Passed in HSE06 and DD-r²SCAN, and missed in the other two. 55 of 57 were found, and missed by 0.13 eV on average (10% of the gap), and by up to 0.67. DD-r²SCAN's missed by 0.13, HISS's by 0.18 and r²SCAN's by 0.28. Differences within a host missed by 0.14 eV, which is 90% of their mean size, though those over 0.2 eV had the right sign in 93% of pairs. The only three in oxides (Ga₂O₃ and ZnO) were all about 0.4 eV too shallow (34 to 71% of their depth). HSE06's gaps of GaN and AlN are 8% too narrow, and the other hybrids' 5 to 16% too wide. Oxides' gaps may be further off.", "relaxation_energies": "Missed. 20 were too large by 0.17 eV on average (53% of the measured mean), as an offset and not a factor, and the other hybrids' were larger still. In GaN about 0.07 eV of that comes from how the measured ones are defined. Changes within a host were good to 28%, and those over 0.1 eV had the right sign in 96% of pairs. Ten phonon energies were 37% too low, largely as they leave out the ions beyond the cell.", "light": "Missed. All 16 energies were too low, by 0.45 eV on average (17%; DD-r²SCAN's missed by 12% and HISS's by 11%) and by up to 1.3 in ZnO, though changes over 0.2 eV within a host all had the right sign. Ten widths in GaN were within 11% on average, but their order was unreliable.", "cross_sections": "Missed badly. 30 of 44 got a value. The 16 that release under three times their relaxation energy were off by a median factor of 10, and by up to 10⁵. The other 14 were off by a median factor of about 6,000, and by up to 10¹⁰ or more, nearly all too low, as were all 7 at attractive centres.", "barriers": "Missed. The cross-sections' own had a value for only 11, which missed by 0.02 eV on average, or as much as their size. Of the 16 classical barriers on the curves, 8 were under 0.1 eV, and the rest were 0.12 to 2.3 eV. So a high barrier or a small cross-section here doesn't show that the real capture is slow."}, "known_error": "A random sample, of 69 levels of 25 defects, was repeated in HSE06 in a cell about twice as large, at one k-point. In gaps over 2 eV the levels moved by 0.3% of the gap on average, the relaxation energies by 1.5% of their mean and the barriers by 5% of theirs. In narrower gaps those were 1.3%, 7% and 27%, the last mostly in a few cases. Cross-sections typically moved under twofold, but at worst by over 10⁵ (in Ge). By the later, fuller set of those repeats, about one in nine distances between the minima, and one in seven Huang–Rhys factors, moved by 10% or more. Searching 26 crossings in all coordinates changed their barriers by about 20% of their mean, and lowered 5 by over 0.1 eV. In a small cell, VASP's HSE06 repeated 172 sums of the two relaxation energies to 0.3% of their mean in the wider gaps, and to 0.5% in the narrower. In one more it ended in another electronic state, and was 55% higher. A barrier that rests on an extended curve is rough. Searching 61 defects again, with three times the random moves, found a lower state at 7 of their 183 stable charges (4%).", "definitions": "Q is the mass-weighted distance along the straight line from the higher charge's minimum (x = 0) to the lower's (x = 1). A charge's relaxation energy is its energy at the other's structure above its own minimum. Its phonon energy is from the cell's curvature along Q about that minimum, and its Huang–Rhys factor counts the phonons in its relaxation. A barrier on the curves is the least classical energy at which the two states meet, with the carrier at its band's edge. Tunnelling or a crossing off the line can make a real activation energy far lower, and a repulsive centre's field adds to it. Marcus's is (released − λ)²/4λ, for the mean relaxation energy λ, where the two are within twofold. A capture is inverted if it releases more than the final charge's relaxation energy. Light's energies are vertical ones, between the level and that band's edge. They're given where they lie in the gap and both charges keep the carrier on the defect, and don't show that it glows. A width is at half height, for a Gaussian. It takes one vibration along the line for all those in the cell, and so is narrower than they would give wherever soft and stiff ones both take part. A cross-section is for direct capture by many phonons alone, into one final structure, and is the coefficient over √(3kT/m), with the density-of-states mass. It leaves out capture through excited or hydrogen-like states, other vibrations, Auger capture and light, so a real one can be far larger. The carrier is taken to be in its band, though many oxides trap holes by themselves. A host's atom between the sites, with an empty site beside it, has sometimes just swung aside by about 1 Å, with its bonds whole. A small v is a vacancy.", "notes_with_values_in_HSE06_unless_they_name_another_method": ["Some of these results are doubtful; see the notes after them."], "band_gap_eV": {"HSE06": 3.21, "DD-r²SCAN": 3.69, "HISS": 4.06, "r²SCAN": 2.36}, "level_above_valence_band_eV": {"HSE06": 0.08, "DD-r²SCAN": 0.27, "HISS": 0.28, "r²SCAN": -0.25}, "distance_between_the_minima_u½Å": {"HSE06": 1.43, "DD-r²SCAN": 1.43, "HISS": 1.54, "r²SCAN": 1.08}, "longest_move_of_an_atom_Å": {"HSE06": 0.08, "DD-r²SCAN": 0.08, "HISS": 0.09, "r²SCAN": 0.06}, "part_of_each_relaxation_energy_from_ions_beyond_the_cell_eV": 0.14, "states": [{"charge": 2, "net_spin_μB": 1, "structure_in_HSE06": "One As lies on a 4-fold site of N, with 4 Ga at 2.28 to 2.36 Å. One O lies on a 4-fold site of N, with 4 Ga at 2.00 to 2.04 Å. Those two atoms are 3.21 Å apart.", "relaxation_is_a_rough_one_from_an_extended_curve_in": "r²SCAN", "relaxation_energy_eV": {"HSE06": 0.4, "DD-r²SCAN": 0.41, "HISS": 0.5, "r²SCAN": 0.28}, "phonon_energy_meV": {"HSE06": 33, "DD-r²SCAN": 34, "HISS": 35, "r²SCAN": 30}, "Huang_Rhys_factor": {"HSE06": 9.3, "DD-r²SCAN": 9.5, "HISS": 11.0, "r²SCAN": 6.1}}, {"charge": 1, "net_spin_μB": 0, "structure_in_HSE06": "One As lies on a 4-fold site of N, with 4 Ga at 2.25 to 2.27 Å. One O lies on a 4-fold site of N, with 4 Ga at 2.00 to 2.04 Å. Those two atoms are 3.25 Å apart.", "relaxation_energy_eV": {"HSE06": 0.49, "DD-r²SCAN": 0.5, "HISS": 0.58, "r²SCAN": 0.34}, "phonon_energy_meV": {"HSE06": 38, "DD-r²SCAN": 39, "HISS": 40, "r²SCAN": 38}, "Huang_Rhys_factor": {"HSE06": 11.0, "DD-r²SCAN": 11.0, "HISS": 13.0, "r²SCAN": 6.8}}], "electron_capture": {"reaction": "As_N–O_N(+2) + e⁻ → As_N–O_N(+1)", "centre": "attractive", "energy_released_eV": {"HSE06": 3.13, "DD-r²SCAN": 3.42, "HISS": 3.78, "r²SCAN": 2.62}, "barrier_on_the_curves_eV": {"HSE06": "over 2.5", "DD-r²SCAN": "over 2.5", "HISS": "over 2.5"}, "Marcus's_barrier_eV": {"HSE06": "over 2.5", "DD-r²SCAN": "over 2.5", "HISS": "over 2.5", "r²SCAN": "over 2.5"}, "emitted_light_eV": {"HSE06": 2.65, "DD-r²SCAN": 2.92, "HISS": 3.2, "r²SCAN": 2.28}, "its_width_at_0_K_eV": {"HSE06": 0.39, "DD-r²SCAN": 0.39, "HISS": 0.42, "r²SCAN": 0.35}, "doubts_on_the_cross_section": "In HSE06 the capture releases over three times its relaxation energy, where one vibration gives far too little, and other routes usually take over. The coupling along the line is very weak, as it is where symmetry forbids it, so other vibrations, or a band just past the edge, may carry the capture. An attractive centre often captures much faster through its hydrogen-like states.", "direct_multiphonon_cross_section_at_300_K_cm²": {"HSE06": "under 1e-24", "DD-r²SCAN": "under 1e-24", "HISS": "under 1e-24", "r²SCAN": "under 1e-24"}, "in_HSE06": {"coupling_eV_per_u½Å": 0.0004, "coupling_taken_at": "As_N–O_N(+1)", "Sommerfeld_factor_at_300_K": 15.0}}, "hole_capture": {"reaction": "As_N–O_N(+1) + h⁺ → As_N–O_N(+2)", "centre": "repulsive", "energy_released_eV": {"HSE06": 0.08, "DD-r²SCAN": 0.27, "HISS": 0.28, "r²SCAN": -0.25}, "barrier_on_the_curves_eV": {"HSE06": 0.07, "DD-r²SCAN": 0.01, "HISS": 0.03}, "Marcus's_barrier_eV": {"HSE06": 0.07, "DD-r²SCAN": 0.02, "HISS": 0.03, "r²SCAN": 0.26}, "absorbed_light_that_frees_the_carrier_eV": {"HSE06": 0.57, "DD-r²SCAN": 0.77, "HISS": 0.86, "r²SCAN": 0.09}, "direct_multiphonon_cross_section_at_300_K_cm²": {"HSE06": 1.5e-17, "DD-r²SCAN": 1.9e-16, "HISS": 1.1e-16}, "its_range_among_the_hybrids_in_decades": 1.1, "in_HSE06": {"coupling_eV_per_u½Å": 0.08, "coupling_taken_at": "As_N–O_N(+2)", "Sommerfeld_factor_at_300_K": 0.0056, "coefficient_at_300_K_cm³_per_s": 1.5e-10, "cross_section_cm²": {"150 K": 1.5e-18, "450 K": 4.5e-17}, "its_activation_energy_near_300_K_eV": 0.08}}, "agreement_between_methods": {"the_level_lies": {"in the gap's lower half": "HSE06, DD-r²SCAN and HISS", "outside the gap": "r²SCAN"}, "the_lower_barrier_on_the_curves_is": {"the hole's": "HSE06, DD-r²SCAN, HISS and r²SCAN"}, "the_electron's_capture_is": {"inverted": "HSE06, DD-r²SCAN, HISS and r²SCAN"}, "the_hole's_capture_is": {"not inverted": "HSE06, DD-r²SCAN, HISS and r²SCAN"}, "range_of_λ_among_the_hybrids_as_percent_of_its_mean": 20}, "atoms_in_HSE06": {"orbital_that_takes_the_carrier": "By Löwdin's projections at x = 0.5 and one k-point, which can make like atoms differ, it has 36% on As1 (mostly p), 9% on N2 (mostly p), 8% on N1 (mostly p) and 5% on Ga7 (mostly p), and 11% on the half of the atoms that is furthest from the defect.", "bonds_and_near_distances_that_change_most_Å_from_+2_to_+1": ["Ga7–As1 2.357 → 2.270", "Ga6–As1 2.343 → 2.270", "Ga9–N2 1.981 → 1.929", "N1–Ga8 1.975 → 1.927", "Ga7–N4 1.900 → 1.935", "N3–Ga7 1.897 → 1.930"], "columns": "atom | place at x = 0, in Å from the defect's middle | move to x = 1, in Å | moments at x = 0 and 1, in μB | Bader charges likewise", "nearest_atoms": ["As1 | 0.00 -0.92 1.31 | 0.00 -0.02 0.03 | 0.36 0.00 | -0.79 -1.03", "O1 | 0.00 0.92 -1.31 | 0.00 0.00 0.00 | 0.00 0.00 | -1.36 -1.36", "Ga1 | 0.00 -1.04 -0.96 | 0.00 -0.01 0.06 | 0.01 0.00 | 1.56 1.53", "Ga2 | 0.00 0.90 -3.32 | 0.01 -0.01 0.01 | 0.00 0.00 | 1.73 1.73", "Ga3 | 1.65 1.83 -0.54 | 0.00 -0.01 0.01 | 0.00 0.00 | 1.73 1.73", "Ga4 | -1.66 1.84 -0.55 | 0.01 -0.01 0.01 | 0.00 0.00 | 1.73 1.73", "Ga5 | -0.01 1.19 2.17 | 0.01 -0.03 -0.02 | 0.01 0.00 | 1.52 1.50", "Ga6 | 1.84 -2.10 2.17 | -0.01 0.07 -0.04 | 0.05 0.00 | 1.52 1.50", "Ga7 | -1.86 -2.09 2.17 | 0.02 0.06 -0.04 | 0.06 0.00 | 1.52 1.50", "N1 | 3.21 -0.98 1.39 | 0.08 0.00 0.00 | 0.10 0.00 | -1.63 -1.68", "N2 | -3.21 -0.98 1.38 | -0.08 -0.01 0.01 | 0.10 0.00 | -1.63 -1.68", "N3 | -1.63 -3.80 1.38 | -0.02 0.00 0.01 | 0.03 0.00 | -1.66 -1.68", "N4 | -1.63 -1.92 4.05 | -0.01 0.00 0.00 | 0.03 0.00 | -1.66 -1.68", "Ga8 | 4.83 -1.91 2.03 | 0.02 0.00 0.00 | 0.01 0.00 | 1.68 1.69", "Ga9 | -4.83 -1.91 2.04 | -0.02 0.00 0.00 | 0.01 0.00 | 1.68 1.69"]}, "curves_in_HSE06": {"columns": "x | Q in u½Å | the cell's energy in eV above its own minimum, of As_N–O_N(+2) | of As_N–O_N(+1). Brackets mark a point that the curve leaves out, as one charge's electrons are changing their state there or before it, and a dash one that wasn't obtained.", "points": ["-3.14 | -4.49 | 2.588 | 5.208", "-2.29 | -3.27 | 1.393 | 3.408", "-1.49 | -2.13 | 0.598 | 2.022", "-0.73 | -1.04 | 0.142 | 1.000", "0.00 | 0.00 | 0.000 | 0.344", "0.25 | 0.36 | 0.017 | 0.195", "0.50 | 0.72 | 0.066 | 0.088", "0.75 | 1.07 | 0.147 | 0.022", "1.00 | 1.43 | 0.256 | 0.000", "1.63 | 2.33 | (0.621) | 0.144", "2.28 | 3.27 | (1.145) | 0.607", "2.94 | 4.20 | – | 1.406", "3.61 | 5.17 | – | 2.606"]}, "host_crystal": {"primitive_cell_Å": ["3.1839 0.0000 0.0000", "-1.5920 2.7574 0.0000", "0.0000 0.0000 5.1846"], "supercell_matrix": [[3, -1, 1], [-2, -3, 2], [1, -2, -2]], "nearest_image_Å": 12.6, "means_over_directions_in_r²SCAN": {"optical_permittivity": 5.43, "static_permittivity": 9.95, "mean_longitudinal_optical_phonon_meV": 91}, "masses_of_one_band_and_valley_in_HSE06": {"electron": {"density_of_states": 0.2, "harmonic_mean": 0.2}, "hole": {"density_of_states": 1.4, "harmonic_mean": 0.51}}}, "notes_on_the_results": {"notes_with_values_in_HSE06_unless_they_name_another_method": ["In the search for starts this pair at +2 lay above its separated parts at every Fermi level, so there it isn't bound, and would last only while they can't move.", "In r²SCAN the level lies outside the gap, so one of the two charges would give up its carrier to a band."]}, "run_times": ["HSE06 relaxation and search for lower electronic states in our DFT code, 3 runs (156 atoms): 20 to 35 s each on one H100.", "HSE06 in our DFT code: both charges' relaxations, the points of both curves, and the searches for lower electronic states (156 atoms): 187 s on one H100.", "HSE06 relaxation of the perfect supercell, and band edges in the primitive cell, in our DFT code (156 atoms): 16 s on one H200.", "HSE06 electron–phonon couplings with the band edges in our DFT code (156 atoms): 131 s on one H100.", "DD-r²SCAN in our DFT code: both charges' relaxations, the points of both curves, and the searches for lower electronic states (156 atoms): 209 s on one H100.", "DD-r²SCAN relaxation of the perfect supercell, and band edges in the primitive cell, in our DFT code (156 atoms): 14 s on one H200.", "HISS in our DFT code: both charges' relaxations, the points of both curves, and the searches for lower electronic states (156 atoms): 242 s on one H100.", "HISS relaxation of the perfect supercell, and band edges in the primitive cell, in our DFT code (156 atoms): 27 s on one H200.", "r²SCAN in our DFT code: both charges' relaxations, the points of both curves, and the searches for lower electronic states (156 atoms): 882 s on 32 vCPUs (AMD EPYC 9755).", "r²SCAN relaxation of the perfect supercell, and band edges in the primitive cell, in our DFT code (156 atoms): 72 s on 32 vCPUs (Intel Xeon)."]}